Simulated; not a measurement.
{"series": "Exchange of hydroxide, oxide or water for C₆H₆O₂, to give Hf(IV) with n × catecholate, at a net charge of −2", "what_changes": "the number of ligands, n", "about": "These values are gathered from the members' own records, and the series may have further members that aren't given here. A pair of members is compared in the methods that have both. The methods disagree on it if two put it in opposite orders, each by more than any stated margin, and it's otherwise too close to tell if one is within that margin. Signs are counted likewise. A percentage is null where the mean size is within the margin. Agreement between methods doesn't show that they're right.", "quantities": [{"quantity": "log₁₀ K of exchange, with 12 outer waters", "methods_and_checks": ["Single points in def2-TZVPD and SMD water, with any CCSD(T) in a local approximation (DLPNO) and near its basis limit, on B3LYP-D4's structures and vibrations of the lowest forms that a learned potential proposed, at 25 °C. Any CCSD(T) has ωB97M-V's outer waters. All methods share their arrangements, which scatter by about 6 kJ/mol a solute, so small differences between members may be chance. We found too few measured constants of this sort to check it. As a rough guide, this is the check of our binding constants. Against 553 binding constants that were measured, or follow from measured constants, ωB97M-V's values with 12 outer waters were 2.5 powers of ten off on average (50% of their mean size), with a mean error of +1.8."], "members": [{"member": "n = 1", "note": "[Hf(OH)₆]²⁻ + C₆H₆O₂ ⇌ [Hf(C₆H₄O₂)(OH)₄]²⁻ + 2 H₂O. Its record lists a doubt.", "ωB97M-V": 9.1, "PBE0-D3(BJ)": 10.4, "r²SCAN-D4": 9.7, "CCSD(T)": 10.5}, {"member": "n = 2", "note": "[Hf(C₆H₄O₂)(OH)₄]²⁻ + C₆H₆O₂ ⇌ [Hf(C₆H₄O₂)₂(OH)₂]²⁻ + 2 H₂O.", "ωB97M-V": 7.1, "PBE0-D3(BJ)": 9.2, "r²SCAN-D4": 7.5}], "agreement": {"margin": 0.5, "all methods": {"on_each_member's_sign": {"agree": 2, "disagree": 0}, "on_each_pair's_order": {"agree": 1, "disagree": 0}}, "PBE0-D3(BJ) against ωB97M-V": {"on_each_member's_sign": {"agree": 2, "disagree": 0}, "on_each_pair's_order": {"agree": 1, "disagree": 0}, "mean_difference": 1.7, "mean_absolute_difference_as_percent_of_the_mean_size": 21.0, "mean_absolute_difference_in_changes_between_members_as_percent_of_their_mean_size": 40.0}, "r²SCAN-D4 against ωB97M-V": {"on_each_member's_sign": {"agree": 2, "disagree": 0}, "on_each_pair's_order": {"agree": 1, "disagree": 0}, "mean_difference": 0.5, "mean_absolute_difference_as_percent_of_the_mean_size": 6.2, "mean_absolute_difference_in_changes_between_members_as_percent_of_their_mean_size": 10.0}}}, {"quantity": "log₁₀ K of exchange, with no outer waters", "methods_and_checks": ["Single points in def2-TZVPD and SMD water, with any CCSD(T) in a local approximation (DLPNO) and near its basis limit, on B3LYP-D4's structures and vibrations of the lowest forms that a learned potential proposed, at 25 °C. Each species' form was chosen by ωB97M-V, allowing for outer waters, and so needn't be its lowest without them, or in another method. We found too few measured constants of this sort to check it. As a rough guide, this is the check of our binding constants. Against 553 binding constants that were measured, or follow from measured constants, ωB97M-V's values with no outer waters were 9.3 powers of ten off on average (185% of their mean size), with a mean error of +9.3."], "members": [{"member": "n = 1", "note": "[Hf(OH)₆]²⁻ + C₆H₆O₂ ⇌ [Hf(C₆H₄O₂)(OH)₄]²⁻ + 2 H₂O. Its record lists a doubt.", "ωB97M-V": 11.4, "PBE0-D3(BJ)": 12.5, "r²SCAN-D4": 12.3, "LC-ωPBE-D3(BJ)": 11.8, "CCSD(T)": 12.8}, {"member": "n = 2", "note": "[Hf(C₆H₄O₂)(OH)₄]²⁻ + C₆H₆O₂ ⇌ [Hf(C₆H₄O₂)₂(OH)₂]²⁻ + 2 H₂O.", "ωB97M-V": 9.4, "PBE0-D3(BJ)": 10.3, "r²SCAN-D4": 10.1, "LC-ωPBE-D3(BJ)": 9.8}], "agreement": {"margin": 0.5, "all methods": {"on_each_member's_sign": {"agree": 2, "disagree": 0}, "on_each_pair's_order": {"agree": 1, "disagree": 0}}, "PBE0-D3(BJ) against ωB97M-V": {"on_each_member's_sign": {"agree": 2, "disagree": 0}, "on_each_pair's_order": {"agree": 1, "disagree": 0}, "mean_difference": 1.0, "mean_absolute_difference_as_percent_of_the_mean_size": 9.6, "mean_absolute_difference_in_changes_between_members_as_percent_of_their_mean_size": 10.0}, "r²SCAN-D4 against ωB97M-V": {"on_each_member's_sign": {"agree": 2, "disagree": 0}, "on_each_pair's_order": {"agree": 1, "disagree": 0}, "mean_difference": 0.8, "mean_absolute_difference_as_percent_of_the_mean_size": 7.7, "mean_absolute_difference_in_changes_between_members_as_percent_of_their_mean_size": 10.0}, "LC-ωPBE-D3(BJ) against ωB97M-V": {"on_each_member's_sign": {"agree": 2, "disagree": 0}, "on_each_pair's_order": {"agree": 1, "disagree": 0}, "mean_difference": 0.4, "mean_absolute_difference_as_percent_of_the_mean_size": 3.8, "mean_absolute_difference_in_changes_between_members_as_percent_of_their_mean_size": 0.0}}}, {"quantity": "the product's shortest bond from the centre to that ligand, in Å", "methods_and_checks": ["B3LYP-D4 in C-PCM water, with no outer waters. Each species' form was chosen by ωB97M-V, allowing for outer waters, and so needn't be its lowest without them, or in another method."], "members": [{"member": "n = 1", "note": "In [Hf(C₆H₄O₂)(OH)₄]²⁻.", "B3LYP-D4": 2.165}, {"member": "n = 2", "note": "In [Hf(C₆H₄O₂)₂(OH)₂]²⁻.", "B3LYP-D4": 2.137}]}]}